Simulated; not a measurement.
{"material": "amorphous Si₈₅N₁₅ at 2.255 g/cm³", "nominal_atomic_percent": {"N": 15.0, "Si": 85.0}, "how_its_cells_were_made": "Learned potentials (NEPs) cooled 6 melts of about 100 atoms (starting temperature 2600 to 3200 K) at 4.5 to 85 K/ps, at the stated density. Of several coolings of each, the amorphous one of lowest energy was annealed by the learned potential PET-MAD. The amorphous ones were 6 from NEP89. VASP, in r²SCAN+rVV10 without spin, then relaxed each glass's atoms at 0 K. Springs hindered gas molecules from forming while it was hot. The density is an input. So fast a quench leaves far more dangling bonds than a real film has, and the composition may really crystallise or unmix.", "cell": "Number 1 of 6. One cell's values scatter about the glass's.", "atoms_in_the_cell": {"N": 16, "Si": 88}, "structure": {"method": "A learned potential's quench, last relaxed in r²SCAN+rVV10 by our DFT code.", "cubic_cell_side_angstrom": 12.568, "positions_angstrom": {"N": [[4.34, 10.26, 7.53], [2.36, 12.01, 6.36], [11.96, 6.34, 1.75], [1.68, 4.71, 2.98], [0.27, 7.07, 4.22], [8.31, 8.98, 11.96], [10.53, 8.81, 1.67], [10.92, 5.6, 6.12], [11.03, 8.04, 6.26], [9.03, 6.59, 1.1], [4.73, 10.99, 10.15], [10.08, 6.88, 3.77], [8.19, 1.47, 3.99], [4.48, 0.37, 7.97], [2.03, 7.24, 1.95], [6.88, 12.15, 2.27]], "Si": [[4.01, 2.82, 1.42], [7.71, 1.11, 2.39], [3.18, 3.13, 7.18], [3.6, 0.68, 6.49], [8.44, 7.15, 4.41], [11.25, 10.95, 8.34], [6.48, 3.03, 8.47], [10.42, 7.14, 2.09], [10.43, 3.25, 10.23], [9.38, 10.12, 2.08], [2.33, 8.42, 6.38], [0.72, 3.17, 2.75], [5.91, 6.93, 7.31], [7.68, 11.71, 8.24], [6.84, 1.88, 5.06], [11.93, 0.52, 7.3], [1.33, 0.94, 3.37], [0.99, 4.25, 7.33], [7.45, 1.66, 11.95], [1.68, 10.31, 11.23], [5.75, 11.42, 3.53], [11.43, 3.96, 5.97], [8.24, 5.1, 1.7], [0.82, 6.27, 2.77], [0.86, 12.4, 5.52], [11.3, 6.88, 4.99], [6.39, 2.9, 1.09], [0.62, 0.73, 9.33], [10.15, 1.94, 6.65], [7.15, 5.86, 11.01], [8.85, 7.29, 12.02], [11.13, 7.56, 11.21], [5.68, 5.09, 0.15], [7.79, 1.43, 7.24], [5.08, 9.32, 10.75], [11.97, 6.6, 9.16], [3.23, 6.53, 9.76], [3.52, 4.58, 2.93], [10.66, 9.73, 6.42], [12.12, 10.55, 4.83], [8.17, 7.49, 6.8], [2.08, 8.96, 2.37], [5.57, 7.19, 9.6], [0.99, 8.68, 4.46], [6.48, 11.9, 0.52], [9.58, 11.67, 9.95], [11.56, 0.85, 0.21], [7.91, 3.56, 10.3], [5.25, 4.53, 6.9], [6.55, 9.89, 5.06], [11.1, 0.93, 10.49], [8.28, 9.97, 6.66], [11.35, 9.35, 0.18], [5.64, 3.95, 4.64], [3.4, 5.07, 11.68], [4.86, 0.7, 4.52], [6.94, 5.56, 3.57], [4.73, 8.9, 6.43], [0.79, 10.28, 0.83], [4.15, 11.91, 0.81], [11.34, 4.11, 12.24], [6.69, 9.52, 12.4], [2.75, 1.35, 10.42], [10.44, 6.78, 7.35], [2.56, 2.92, 12.11], [4.36, 1.92, 8.84], [1.58, 6.6, 7.94], [2.56, 10.56, 7.37], [0.41, 2.74, 0.47], [9.36, 10.42, 12.12], [2.15, 6.76, 0.23], [0.91, 10.97, 9.15], [3.47, 11.79, 11.14], [9.92, 1.24, 4.35], [9.36, 1.52, 0.8], [12.5, 12.18, 1.91], [12.34, 6.15, 0.01], [5.83, 8.47, 1.74], [5.2, 11.44, 8.52], [12.43, 4.29, 9.47], [2.93, 8.36, 11.27], [9.98, 3.62, 1.57], [3.55, 0.89, 2.57], [4.21, 10.06, 2.23], [11.13, 3.21, 3.64], [7.59, 8.93, 3.21], [10.7, 11.68, 3.33], [5.18, 6.24, 2.16]]}}, "density": {"method": "It's an input.", "g_per_cm3": 2.25}, "pressure": {"method": "The static pressure at that density, in r²SCAN+rVV10 by our DFT code.", "known_error": "It was within 1.5 GPa of VASP's in 19 films. It depends on the quench, and isn't a prediction of a deposited film's stress.", "gpa": -3.6}, "thermal_conductivity": {"method": "Calculated by the harmonic theory of Allen and Feldman, in r²SCAN+rVV10 without spin, by our plane-wave PAW DFT code. That relaxed the cell's atoms again at its volume, to 0.003 eV/Å, and found its force constants by perturbation theory, at 500 eV and the k-point (¼, ¼, ¼). They were interpolated to 4×4×4 wavevectors. The long-ranged forces of the Born charges are left out in this cell, where the filled and empty levels at that k-point, which may be a defect's, lie within 0.5 eV, and the levels there are smeared by 0.05 eV. A mode's diffusivity sums its couplings to the others by the heat flux, and we gave that sum's delta function a Gaussian's standard deviation of 1.1 meV, which is four spacings of the lower half of the modes. The modes have Bose–Einstein statistics, and the structure is frozen at every temperature. Anharmonicity, the long free paths of sound waves, any electrons' heat and a film's interfaces are left out.", "known_error": "It failed its check, and can read far too low. For 17 films of silicon nitride, silicon and carbon at room temperature, it gave a median 0.7 of the measured value, and 0.4 to 1.0 for eight in ten. It told them apart no better than one constant does. Hydrogenated silicon came out at a third of the measured value, and a bulk diamond-like carbon at under a tenth. Three carbon films read 0.8 to 1.5 at room temperature, and 0.4 to 0.9 at 100 K.", "cautions": ["Some of these results are doubtful; see the notes after them."], "at_300_k_w_per_m_k": 0.713, "along_x_y_and_z_at_300_k_w_per_m_k": [0.792, 0.676, 0.669], "by_temperature_w_per_m_k": {"100 K": 0.421, "150 K": 0.56, "200 K": 0.638, "250 K": 0.684, "300 K": 0.713, "400 K": 0.744, "500 K": 0.76, "600 K": 0.769}, "notes_on_the_results": {"cautions": ["In this cell, halving or doubling the Gaussian changes the value at 100 K by 17%."]}}, "run_times": ["r²SCAN+rVV10 relaxation, perturbation theory and Allen–Feldman sums in our DFT code (104 atoms): 1,692 s on 16 vCPUs (AMD EPYC)."]}